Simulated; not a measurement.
{"formula": "Tm2Ni3B6", "space_group": "Cmmm", "property": "relaxed structure and formation energy", "method": {"name": "r²SCAN", "program": "our DFT code", "known_error": "On magnetic metals in our tests, it missed measured formation enthalpies by 0.08 eV per atom and volumes by 2% on average. Its competing phases and elements may have used one too. Put on one zero, their energies agreed within 0.13 meV per atom in nine of ten, but about one magnetic run in fifty ended in another state."}, "notes": ["A learned potential took the relaxation's first steps, and DFT finished it. No distortion of lower symmetry was looked for, except any that an order of spins or orbitals brings, so the crystal may be unstable against one.", "The hull is built from a list of measured and predicted phases of these elements, in the same method. Most of those were relaxed by a learned potential and then loosely by DFT, which in a few left the potential's cell as it was.", "The states at the Fermi level are averaged over about 0.1 eV.", "A label such as Ni1 counts that element's sites, in the structure's order.", "Our list of phases has no other structure of this formula, so none was compared.", "Tm is calculated as trivalent, with its 4f electrons held in the core, so their moment and levels are left out. Its PAW file is pslibrary's, regenerated with an added f projector that was set by agreement with VASP.", "Holding 4f in the core leaves false steps in formation energy from one lanthanide to the next. The energy above the hull mostly cancels these steps. A frozen 4f shell overstates the lanthanides' contraction. In our r²SCAN tests against measured cells, insulators' volumes were typically 2% too large with Pr or Nd and 1 to 2% too small with Dy to Tm, against 0.5% too large with Y, La or Lu."], "caution": "Some of these results are doubtful; see the notes after them.", "structure": {"cell": {"a": 7.63, "b": 8.569, "c": 3.422}, "sites": [["Tm", "4i", 0, 0.2245, 0], ["Ni", "2c", 0.5, 0, 0.5], ["Ni", "4g", 0.2734, 0, 0], ["B", "4h", 0.1126, 0, 0.5], ["B", "8q", 0.2337, 0.3502, 0.5]], "relaxed_in": "r²SCAN", "before_relaxation": {"source": "a calculated one from the Materials Project", "space_group": "Cmmm", "cell": {"a": 7.678, "b": 8.623, "c": 3.452}, "sites": [["Tm", "4i", 0, 0.2229, 0], ["Ni", "2c", 0.5, 0, 0.5], ["Ni", "4g", 0.2735, 0, 0], ["B", "4h", 0.1129, 0, 0.5], ["B", "8q", 0.2341, 0.3495, 0.5]]}}, "values": {"formation_energy_eV_per_atom": -0.655, "energy_above_hull_meV_per_atom": 0, "band_gap_eV": 0.0, "states_at_fermi_level_per_eV_per_atom": 0.33, "unenhanced_sommerfeld_coefficient_mJ_per_K2_per_mol_of_atoms": 0.78, "density_g_per_cm3": 8.59, "volume_Å3_per_atom": 10.17, "magnetic_order_without_4f_moments": "ferromagnetic", "kind_of_order_is_decided_in_this_method": true, "net_moment_without_4f_moments_μB_per_formula_unit": 0.5, "dimensions_of_bonding": 3, "is_polar": false, "nearest_neighbours_Å": {"B–B": 1.72, "Ni–B": 2.11, "Tm–B": 2.7}, "neighbours": {"Tm": "12 B (4 at 2.70, 4 at 2.71 and 4 at 2.73 Å), 6 Ni (2 at 2.84, 2 at 2.92 and 2 at 2.93 Å) and 2 Tm at 3.42 Å", "Ni1": "4 B at 2.20 Å, 4 Ni at 2.43 Å and 4 Tm at 2.92 Å [2 more B at 2.96 Å]", "Ni2": "6 B (2 at 2.11 and 4 at 2.14 Å), 2 Ni at 2.43 Å and 4 Tm (2 at 2.84 and 2 at 2.93 Å)", "B1": "3 B (1 at 1.72 and 2 at 1.74 Å), 2 Ni at 2.11 Å and 4 Tm at 2.71 Å", "B2": "2 B at 1.74 Å (129° apart), 3 Ni (2 at 2.14 and 1 at 2.20 Å) and 4 Tm (2 at 2.70 and 2 at 2.73 Å)"}, "lowest_mixture_of_other_formulas": [{"formula": "TmNiB4", "space_group": "I4/mmm", "share_of_atoms": 0.545, "formation_energy_eV_per_atom": -0.641, "structure_is_by_analogy": true}, {"formula": "TmNi2B2", "space_group": "C2/c", "share_of_atoms": 0.455, "formation_energy_eV_per_atom": -0.625, "structure_is_by_analogy": true}], "energy_above_that_mixture_meV_per_atom": -21}, "notes_on_the_results": {"notes": ["The formation energy is relative to hcp Tm (taken without spin, though weak 5d moments would lower it by about 25 meV per atom), ferromagnetic fcc Ni and α-rhombohedral B.", "The relaxed crystal is itself among the listed phases, one from the Materials Project, and the Materials Project or the COD lists a sample in its space group.", "DFT often gives a metal weak moments, outside its 4f shells, that the real one lacks, so this one's may not be real."]}, "run_times": {"relaxation_and_ground_state": ["The learned potential PET-OMat, first guess at the structure, which DFT may not use (11 atoms): 7 s on 4 vCPUs (AMD EPYC).", "Our DFT code, r²SCAN single point, 6 runs (11 atoms): from 10 s (288 k-points, light settings) to 21 s (768 k-points) on 4 vCPUs (AMD EPYC), summing to 84 s.", "Our DFT code, r²SCAN single point, 9 runs (spin-polarised): from 9 s (22 atoms, 144 k-points, light settings) to 32 s (44 atoms, 72 k-points, light settings) on 16 vCPUs (AMD EPYC), summing to 2.8 min.", "Our DFT code, r²SCAN relaxation, 2 runs (11 atoms, 350 k-points): 8 s (4 steps) and 12 s (spin-polarised, 5 steps) on 16 vCPUs (AMD EPYC).", "Our DFT code, r²SCAN single point with band energies (11 atoms, 768 k-points, bands at 347 k-points, spin-polarised): 30 s on 16 vCPUs (AMD EPYC).", "Together these used 64 vCPU-minutes."]}}